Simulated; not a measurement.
{"material": "amorphous La₀.₆Ta₀.₄O₁.₉ on GaAs", "family": "amorphous insulators on silicon, germanium and other cubic channels", "design": {"channel": "GaAs", "host": "La", "guest": "Ta", "share": 0.4, "nitrogen": 0}, "what": "one periodic stack of amorphous La₀.₆Ta₀.₄O₁.₉ and GaAs(001), with two interfaces", "formula": "Ga48La24Ta16As40O88", "method": "A stack is periodic, with two abrupt interfaces on GaAs(001), and has no native oxide, interlayer, hydrogen or fixed charge. Both of the channel's faces end in Ga. The insulator has just enough extra anions to take the electrons of the faces' cut bonds. The insulator was melted and quenched between the faces by the learned potential PET-MAD, with every mass set to 25 u, under restraints that keep the channel whole, its back bonds free of anions, the anions apart and the film unpolarised. Then r²SCAN relaxed it for up to about eight steps at one k-point, with the channel's inner planes held, and lined up the two sides by the potentials at their atoms. The insulator's edges are medians over 6 cells of the glass alone, which PET-MAD quenched and r²SCAN relaxed. They are from PBE0 with 1/ε∞ of exact exchange, in one snapshot of PET-MAD's zero-point and 300 K vibrations. The channel's edges are HSE06's at r²SCAN's lattice, with the valence edge raised as spin–orbit coupling raises r²SCAN's. The code is our DFT code, but for the channel's lattice and spin–orbit shift and the glass's ε∞, which are VASP's.", "check_against_measurements": {"summary": "This method failed its check, against internal photoemission from one group on 12 channels and photoemission from seven groups on silicon. Between channels, a change in the insulator's conduction edge over the channel's valence edge was 0.68 eV off (root mean square), where 0.5 was allowed and predicting no change gives 0.70. A change of insulator was 0.69 eV off for electrons, against 0.64, and 0.87 for holes, against 0.92. Without silica, both were about twice as far off as predicting no change. Against internal photoemission, the conduction edges of insulators other than silica lay 0.5 eV too low on silicon, on average, and 0.5 eV too high on germanium. Barriers for holes were 0.7 eV too high on average, and Al₂O₃'s and HfO₂'s on silicon 0.9 to 2.3 eV too high. Nine of the alloy channels weren't compared, SiGe among them. The channel's gap, which the barrier for electrons subtracts, is unchecked, as are the density, the permittivity and the bonds.", "properties": {}}, "caveats": ["The potential feels no long-range field, and it sets where the ions near the interface end up, and so the interface's dipole. Melting eight pairs again in r²SCAN moved their mean barriers by up to 0.7 eV, and the standard errors leave that out.", "A stack has a gap if r²SCAN gives it over 0.3 eV at its one k-point. The others are averaged in, and the mean is unsound if they are the majority.", "By our own rule, a cell is partly crystallised if its cations' strongest Bragg peak is over half a perfect crystal's. Glassy ones have 0.15 to 0.4 of it, and some lie between.", "The hybrid's gaps of these glasses can miss those of real films by about 2 eV either way. Silica's is 9.9 eV against a measured 8.9 (Afanas'ev and Stesmans, 2000)."], "against_photoemission": "This very pair wasn't compared. In the check's AlLaO₃ on GaAs, the insulator's conduction edge over the channel's valence edge is 0.48 eV above one group's measured value, and the barrier for holes is 0.13 eV below what follows from that group's gap of the insulator. This design may miss by another amount.", "this_stack": {"electron_barrier_ev": 2.492, "hole_barrier_ev": 2.15, "r2scan_gap_at_one_k_point_ev": 1.784}, "mean_of_all_stacks": {"electron_barrier_ev": 2.02, "hole_barrier_ev": 2.621, "percent_with_a_gap": 100.0}, "partly_crystallised": false, "strongest_bragg_peak_of_the_cations": 0.231, "mean_atom_of_the_channel_faces": {"bonds_to_insulator_anions": 1.812, "bonds_to_insulator_cations": 0.0, "bonds_along_the_face": 0.0, "share_with_under_four_bonds": 0.188}, "largest_force_left_ev_angstrom": 0.142, "quench_ps": 13.8, "structure_from_learned_potential": {"lattice_angstrom": [[11.336, 0.0, 0.0], [0.0, 11.336, 0.0], [0.0, 0.0, 32.018]], "sites_fractional": [["Ga", 0.017, 0.0069, 0.4486], ["Ga", 0.2224, 0.2188, 0.4432], ["Ga", 0.9954, 0.4802, 0.4419], ["Ga", 0.2676, 0.7778, 0.4442], ["Ga", 0.4997, 0.9827, 0.449], ["Ga", 0.7778, 0.2678, 0.4424], ["Ga", 0.5089, 0.5001, 0.4401], ["Ga", 0.7082, 0.7038, 0.4286], ["As", 0.1246, 0.3648, 0.3974], ["As", 0.3813, 0.1214, 0.4039], ["As", 0.1282, 0.881, 0.3996], ["As", 0.3672, 0.6211, 0.4015], ["As", 0.6327, 0.372, 0.3972], ["As", 0.8786, 0.1172, 0.4021], ["As", 0.6206, 0.873, 0.3976], ["As", 0.884, 0.6223, 0.3993], ["Ga", 0.9962, 0.2447, 0.354], ["Ga", 0.2547, 0.0035, 0.3551], ["Ga", 0.0047, 0.7548, 0.3545], ["Ga", 0.2481, 0.4969, 0.3545], ["Ga", 0.4998, 0.2482, 0.3555], ["Ga", 0.7515, 0.9994, 0.3548], ["Ga", 0.493, 0.7444, 0.3542], ["Ga", 0.7522, 0.4996, 0.3529], ["As", 0.125, 0.125, 0.3098], ["As", 0.375, 0.375, 0.3098], ["As", 0.125, 0.625, 0.3098], ["As", 0.375, 0.875, 0.3098], ["As", 0.625, 0.125, 0.3098], ["As", 0.875, 0.375, 0.3098], ["As", 0.625, 0.625, 0.3098], ["As", 0.875, 0.875, 0.3098], ["Ga", 0.0, 0.0, 0.2655], ["Ga", 0.25, 0.25, 0.2655], ["Ga", 0.0, 0.5, 0.2655], ["Ga", 0.25, 0.75, 0.2655], ["Ga", 0.5, 0.0, 0.2655], ["Ga", 0.75, 0.25, 0.2655], ["Ga", 0.5, 0.5, 0.2655], ["Ga", 0.75, 0.75, 0.2655], ["As", 0.125, 0.375, 0.2213], ["As", 0.375, 0.125, 0.2213], ["As", 0.125, 0.875, 0.2213], ["As", 0.375, 0.625, 0.2213], ["As", 0.625, 0.375, 0.2213], ["As", 0.875, 0.125, 0.2213], ["As", 0.625, 0.875, 0.2213], ["As", 0.875, 0.625, 0.2213], ["Ga", 0.0, 0.25, 0.177], ["Ga", 0.25, 0.0, 0.177], ["Ga", 0.0, 0.75, 0.177], ["Ga", 0.25, 0.5, 0.177], ["Ga", 0.5, 0.25, 0.177], ["Ga", 0.75, 0.0, 0.177], ["Ga", 0.5, 0.75, 0.177], ["Ga", 0.75, 0.5, 0.177], ["As", 0.125, 0.125, 0.1328], ["As", 0.375, 0.375, 0.1328], ["As", 0.125, 0.625, 0.1328], ["As", 0.375, 0.875, 0.1328], ["As", 0.625, 0.125, 0.1328], ["As", 0.875, 0.375, 0.1328], ["As", 0.625, 0.625, 0.1328], ["As", 0.875, 0.875, 0.1328], ["Ga", 0.9963, 0.0033, 0.0894], ["Ga", 0.2483, 0.2548, 0.0882], ["Ga", 0.0028, 0.4981, 0.0879], ["Ga", 0.2561, 0.7434, 0.0885], ["Ga", 0.5012, 0.9973, 0.0876], ["Ga", 0.7488, 0.2511, 0.0879], ["Ga", 0.5004, 0.4986, 0.0866], ["Ga", 0.7465, 0.7533, 0.09], ["As", 0.1281, 0.3802, 0.0412], ["As", 0.3779, 0.1296, 0.043], ["As", 0.128, 0.8719, 0.0453], ["As", 0.3717, 0.6199, 0.0412], ["As", 0.6312, 0.3776, 0.0406], ["As", 0.8709, 0.1253, 0.0443], ["As", 0.625, 0.8712, 0.043], ["As", 0.8714, 0.6272, 0.0452], ["Ga", 0.0125, 0.2372, 0.0023], ["Ga", 0.2092, 0.0401, 0.0108], ["Ga", 0.9576, 0.7937, 0.0109], ["Ga", 0.2632, 0.4889, 0.992], ["Ga", 0.4847, 0.2726, 0.9986], ["Ga", 0.7625, 0.9838, 0.9998], ["Ga", 0.5184, 0.7245, 0.0002], ["Ga", 0.7306, 0.5333, 0.9981], ["O", 0.7861, 0.7493, 0.616], ["O", 0.5261, 0.7272, 0.5997], ["O", 0.1029, 0.1131, 0.979], ["Ta", 0.4918, 0.5535, 0.8114], ["O", 0.5781, 0.8958, 0.6776], ["O", 0.785, 0.2842, 0.6475], ["O", 0.3995, 0.4454, 0.6485], ["O", 0.1194, 0.1199, 0.4719], ["O", 0.0729, 0.5183, 0.4902], ["O", 0.4955, 0.3974, 0.7949], ["O", 0.8847, 0.9676, 0.6733], ["O", 0.5271, 0.2157, 0.9467], ["La", 0.3917, 0.4245, 0.7185], ["O", 0.2615, 0.6834, 0.5763], ["O", 0.119, 0.3392, 0.7818], ["O", 0.3939, 0.3209, 0.5713], ["O", 0.3151, 0.2674, 0.8396], ["O", 0.4544, 0.8114, 0.9574], ["La", 0.9496, 0.1133, 0.6166], ["O", 0.696, 0.0507, 0.9535], ["O", 0.8689, 0.4177, 0.57], ["La", 0.5665, 0.3335, 0.6218], ["O", 0.3144, 0.9877, 0.7176], ["O", 0.6489, 0.5494, 0.8379], ["O", 0.9686, 0.2059, 0.7182], ["O", 0.7088, 0.2475, 0.4937], ["O", 0.3977, 0.0482, 0.8149], ["La", 0.7038, 0.4569, 0.5146], ["Ta", 0.4499, 0.2001, 0.8089], ["Ta", 0.9905, 0.7934, 0.851], ["O", 0.1884, 0.4459, 0.5575], ["O", 0.8579, 0.1459, 0.5498], ["O", 0.774, 0.3706, 0.7682], ["O", 0.1558, 0.4311, 0.8653], ["Ta", 0.1567, 0.6143, 0.5339], ["La", 0.9527, 0.124, 0.9098], ["O", 0.2265, 0.3147, 0.6954], ["La", 0.1618, 0.9877, 0.5406], ["O", 0.6014, 0.1713, 0.572], ["O", 0.48, 0.1424, 0.6493], ["La", 0.1853, 0.7144, 0.7501], ["O", 0.0208, 0.3279, 0.6335], ["O", 0.8483, 0.7671, 0.8227], ["Ta", 0.2185, 0.9438, 0.6735], ["O", 0.9612, 0.2818, 0.857], ["La", 0.4173, 0.7574, 0.5314], ["O", 0.4904, 0.4078, 0.4886], ["O", 0.0748, 0.9842, 0.7246], ["Ta", 0.5857, 0.7757, 0.7183], ["O", 0.4454, 0.0144, 0.9093], ["La", 0.5127, 0.9753, 0.6064], ["O", 0.6252, 0.9412, 0.8787], ["O", 0.9793, 0.561, 0.6452], ["Ta", 0.6899, 0.5596, 0.9013], ["La", 0.9903, 0.4622, 0.9145], ["O", 0.7453, 0.72, 0.7153], ["Ta", 0.6984, 0.1071, 0.5326], ["O", 0.6046, 0.7118, 0.8955], ["La", 0.0606, 0.4351, 0.7144], ["O", 0.1626, 0.0859, 0.6504], ["O", 0.1478, 0.1739, 0.8905], ["La", 0.4003, 0.3553, 0.9033], ["O", 0.231, 0.5598, 0.7091], ["O", 0.6011, 0.3313, 0.702], ["O", 0.0161, 0.9391, 0.5874], ["La", 0.1884, 0.1578, 0.7429], ["O", 0.0227, 0.6765, 0.5558], ["O", 0.7486, 0.1334, 0.7183], ["Ta", 0.8833, 0.431, 0.6297], ["La", 0.0254, 0.3179, 0.5291], ["O", 0.1417, 0.1198, 0.812], ["La", 0.2409, 0.6254, 0.8702], ["O", 0.334, 0.8833, 0.6393], ["O", 0.3389, 0.6139, 0.7952], ["O", 0.6002, 0.0328, 0.4891], ["O", 0.0116, 0.9389, 0.8766], ["O", 0.6239, 0.6062, 0.4625], ["La", 0.234, 0.2848, 0.6228], ["O", 0.0223, 0.6739, 0.8882], ["O", 0.9952, 0.6314, 0.7444], ["Ta", 0.124, 0.2804, 0.8378], ["O", 0.8844, 0.3793, 0.4668], ["La", 0.9208, 0.7457, 0.6703], ["O", 0.7261, 0.5202, 0.6338], ["O", 0.3661, 0.9373, 0.5556], ["O", 0.3367, 0.5654, 0.5121], ["O", 0.9501, 0.2909, 0.9531], ["O", 0.9844, 0.9282, 0.4965], ["Ta", 0.3498, 0.4019, 0.5235], ["La", 0.5297, 0.0807, 0.7149], ["Ta", 0.5998, 0.1023, 0.9089], ["O", 0.3608, 0.8087, 0.8724], ["O", 0.3963, 0.2204, 0.7521], ["O", 0.146, 0.7902, 0.6802], ["O", 0.3961, 0.8642, 0.4654], ["La", 0.8769, 0.8296, 0.5493], ["O", 0.4554, 0.6872, 0.7001], ["La", 0.7287, 0.3203, 0.8375], ["O", 0.7336, 0.6588, 0.542], ["Ta", 0.6689, 0.6401, 0.5955], ["O", 0.4236, 0.5362, 0.8673], ["O", 0.8259, 0.4912, 0.8713], ["Ta", 0.9172, 0.0475, 0.7235], ["Ta", 0.7597, 0.3018, 0.7118], ["O", 0.6068, 0.4269, 0.9092], ["O", 0.5339, 0.2239, 0.8657], ["O", 0.5764, 0.8923, 0.7604], ["La", 0.3254, 0.6581, 0.6438], ["O", 0.1306, 0.7783, 0.8211], ["O", 0.7466, 0.141, 0.8769], ["Ta", 0.4961, 0.8421, 0.9025], ["O", 0.7033, 0.956, 0.5604], ["O", 0.2071, 0.5345, 0.9413], ["La", 0.7015, 0.9689, 0.8117], ["O", 0.8593, 0.4367, 0.6976], ["O", 0.5813, 0.641, 0.7689], ["La", 0.2444, 0.014, 0.8616], ["O", 0.8088, 0.5393, 0.947], ["O", 0.8703, 0.9931, 0.7758], ["O", 0.6105, 0.6158, 0.9735], ["O", 0.8803, 0.8904, 0.9769], ["O", 0.5902, 0.4944, 0.5707], ["O", 0.372, 0.3735, 0.9768], ["O", 0.2535, 0.3043, 0.4915], ["La", 0.7967, 0.5983, 0.7743], ["O", 0.2064, 0.7491, 0.4974], ["O", 0.1164, 0.1768, 0.5694], ["O", 0.6097, 0.1549, 0.7922]]}, "structure_after_r2scan": {"lattice_angstrom": [[11.336, 0.0, 0.0], [0.0, 11.336, 0.0], [0.0, 0.0, 32.018]], "sites_fractional": [["Ga", 0.0141, 0.0061, 0.4478], ["Ga", 0.221, 0.2188, 0.443], ["Ga", 0.9937, 0.48, 0.4419], ["Ga", 0.2672, 0.7802, 0.4439], ["Ga", 0.4995, 0.9834, 0.4488], ["Ga", 0.7764, 0.2704, 0.4425], ["Ga", 0.5057, 0.502, 0.4394], ["Ga", 0.7087, 0.7068, 0.4286], ["As", 0.1233, 0.365, 0.3972], ["As", 0.3805, 0.1218, 0.4035], ["As", 0.1269, 0.8806, 0.3988], ["As", 0.365, 0.6226, 0.401], ["As", 0.6307, 0.3727, 0.3969], ["As", 0.8765, 0.1191, 0.4019], ["As", 0.62, 0.8743, 0.3968], ["As", 0.8828, 0.6221, 0.3987], ["Ga", 0.9955, 0.2445, 0.3542], ["Ga", 0.2545, 0.0034, 0.3553], ["Ga", 0.0042, 0.7541, 0.3545], ["Ga", 0.2472, 0.4964, 0.3546], ["Ga", 0.4992, 0.2476, 0.3556], ["Ga", 0.7516, 0.9998, 0.3549], ["Ga", 0.4927, 0.744, 0.3543], ["Ga", 0.7511, 0.4991, 0.3532], ["As", 0.125, 0.125, 0.3098], ["As", 0.375, 0.375, 0.3098], ["As", 0.125, 0.625, 0.3098], ["As", 0.375, 0.875, 0.3098], ["As", 0.625, 0.125, 0.3098], ["As", 0.875, 0.375, 0.3098], ["As", 0.625, 0.625, 0.3098], ["As", 0.875, 0.875, 0.3098], ["Ga", 0.0, 0.0, 0.2655], ["Ga", 0.25, 0.25, 0.2655], ["Ga", 0.0, 0.5, 0.2655], ["Ga", 0.25, 0.75, 0.2655], ["Ga", 0.5, 0.0, 0.2655], ["Ga", 0.75, 0.25, 0.2655], ["Ga", 0.5, 0.5, 0.2655], ["Ga", 0.75, 0.75, 0.2655], ["As", 0.125, 0.375, 0.2213], ["As", 0.375, 0.125, 0.2213], ["As", 0.125, 0.875, 0.2213], ["As", 0.375, 0.625, 0.2213], ["As", 0.625, 0.375, 0.2213], ["As", 0.875, 0.125, 0.2213], ["As", 0.625, 0.875, 0.2213], ["As", 0.875, 0.625, 0.2213], ["Ga", 0.0, 0.25, 0.177], ["Ga", 0.25, 0.0, 0.177], ["Ga", 0.0, 0.75, 0.177], ["Ga", 0.25, 0.5, 0.177], ["Ga", 0.5, 0.25, 0.177], ["Ga", 0.75, 0.0, 0.177], ["Ga", 0.5, 0.75, 0.177], ["Ga", 0.75, 0.5, 0.177], ["As", 0.125, 0.125, 0.1328], ["As", 0.375, 0.375, 0.1328], ["As", 0.125, 0.625, 0.1328], ["As", 0.375, 0.875, 0.1328], ["As", 0.625, 0.125, 0.1328], ["As", 0.875, 0.375, 0.1328], ["As", 0.625, 0.625, 0.1328], ["As", 0.875, 0.875, 0.1328], ["Ga", 0.9951, 0.0045, 0.0891], ["Ga", 0.2484, 0.2549, 0.0882], ["Ga", 0.0016, 0.4993, 0.0882], ["Ga", 0.2543, 0.7454, 0.0884], ["Ga", 0.5007, 0.9981, 0.0876], ["Ga", 0.748, 0.2522, 0.0876], ["Ga", 0.4994, 0.5004, 0.0865], ["Ga", 0.7463, 0.7542, 0.0896], ["As", 0.1284, 0.3827, 0.0423], ["As", 0.3786, 0.1314, 0.0429], ["As", 0.1269, 0.8743, 0.0449], ["As", 0.3706, 0.6228, 0.0416], ["As", 0.6315, 0.3818, 0.0407], ["As", 0.8709, 0.1271, 0.044], ["As", 0.625, 0.8734, 0.0429], ["As", 0.8714, 0.6276, 0.0449], ["Ga", 0.0119, 0.2433, 0.0025], ["Ga", 0.2082, 0.0442, 0.0109], ["Ga", 0.9571, 0.7942, 0.0102], ["Ga", 0.2595, 0.4932, 0.9923], ["Ga", 0.4826, 0.2793, 0.9993], ["Ga", 0.762, 0.9867, 0.9991], ["Ga", 0.5159, 0.729, 0.0002], ["Ga", 0.7278, 0.5393, 0.9969], ["O", 0.7823, 0.7518, 0.6154], ["O", 0.5204, 0.7343, 0.5998], ["O", 0.1018, 0.1184, 0.9801], ["Ta", 0.4841, 0.5679, 0.8123], ["O", 0.5712, 0.9086, 0.6775], ["O", 0.7774, 0.2888, 0.6475], ["O", 0.3937, 0.456, 0.649], ["O", 0.1231, 0.1131, 0.4697], ["O", 0.0711, 0.5241, 0.4889], ["O", 0.4857, 0.411, 0.7967], ["O", 0.8801, 0.9735, 0.6734], ["O", 0.5307, 0.2276, 0.9478], ["La", 0.3835, 0.4344, 0.7187], ["O", 0.2576, 0.6871, 0.5757], ["O", 0.1149, 0.35, 0.7824], ["O", 0.3885, 0.3272, 0.5708], ["O", 0.3112, 0.2748, 0.8431], ["O", 0.4527, 0.8215, 0.9591], ["La", 0.9447, 0.1166, 0.6167], ["O", 0.7007, 0.0595, 0.9531], ["O", 0.855, 0.4283, 0.569], ["La", 0.5599, 0.3418, 0.622], ["O", 0.3087, 0.9971, 0.7174], ["O", 0.6439, 0.5645, 0.8376], ["O", 0.9617, 0.2127, 0.719], ["O", 0.7047, 0.2514, 0.4929], ["O", 0.3972, 0.0591, 0.8158], ["La", 0.698, 0.4614, 0.5146], ["Ta", 0.4451, 0.2124, 0.8098], ["Ta", 0.9854, 0.8065, 0.8547], ["O", 0.1851, 0.452, 0.5563], ["O", 0.8532, 0.1526, 0.5498], ["O", 0.7696, 0.382, 0.768], ["O", 0.1513, 0.4452, 0.8647], ["Ta", 0.1533, 0.6203, 0.5327], ["La", 0.9452, 0.1362, 0.9099], ["O", 0.2156, 0.3261, 0.695], ["La", 0.1586, 0.9908, 0.5398], ["O", 0.5975, 0.1792, 0.5716], ["O", 0.4668, 0.1534, 0.6487], ["La", 0.1776, 0.7273, 0.7515], ["O", 0.0109, 0.33, 0.6258], ["O", 0.8426, 0.7803, 0.8267], ["Ta", 0.2108, 0.953, 0.6738], ["O", 0.9563, 0.296, 0.8572], ["La", 0.4147, 0.7594, 0.5319], ["O", 0.4841, 0.4109, 0.4871], ["O", 0.0692, 0.9919, 0.7248], ["Ta", 0.5779, 0.7894, 0.7189], ["O", 0.4443, 0.0263, 0.912], ["La", 0.5059, 0.9844, 0.6066], ["O", 0.62, 0.9548, 0.8787], ["O", 0.972, 0.5639, 0.6452], ["Ta", 0.6907, 0.5749, 0.9002], ["La", 0.9895, 0.4738, 0.9146], ["O", 0.7373, 0.7335, 0.7164], ["Ta", 0.6944, 0.1125, 0.5328], ["O", 0.603, 0.7258, 0.8962], ["La", 0.0514, 0.4472, 0.717], ["O", 0.1544, 0.095, 0.6505], ["O", 0.1385, 0.1871, 0.8915], ["La", 0.4044, 0.3687, 0.9038], ["O", 0.223, 0.5717, 0.7105], ["O", 0.5942, 0.3362, 0.7026], ["O", 0.0117, 0.9435, 0.5866], ["La", 0.1801, 0.1673, 0.7426], ["O", 0.018, 0.682, 0.5536], ["O", 0.7418, 0.139, 0.7188], ["Ta", 0.874, 0.435, 0.6295], ["La", 0.0165, 0.3265, 0.5332], ["O", 0.1394, 0.132, 0.8125], ["La", 0.2358, 0.6394, 0.8709], ["O", 0.3249, 0.8931, 0.6385], ["O", 0.3305, 0.6287, 0.7972], ["O", 0.6005, 0.0359, 0.4878], ["O", 0.0125, 0.9527, 0.8793], ["O", 0.622, 0.6077, 0.4601], ["La", 0.2295, 0.2905, 0.6225], ["O", 0.0225, 0.6888, 0.8922], ["O", 0.9852, 0.6433, 0.7443], ["Ta", 0.1196, 0.2928, 0.8387], ["O", 0.8835, 0.3798, 0.4665], ["La", 0.9136, 0.7486, 0.6715], ["O", 0.7167, 0.5245, 0.6329], ["O", 0.3636, 0.9414, 0.5542], ["O", 0.3314, 0.5702, 0.5098], ["O", 0.9484, 0.3026, 0.9546], ["O", 0.9743, 0.9299, 0.495], ["Ta", 0.3432, 0.4062, 0.5227], ["La", 0.5212, 0.0935, 0.7147], ["Ta", 0.6001, 0.1133, 0.9095], ["O", 0.3552, 0.8227, 0.8746], ["O", 0.3873, 0.2311, 0.7533], ["O", 0.1394, 0.7985, 0.6802], ["O", 0.3977, 0.8631, 0.4638], ["La", 0.8707, 0.8337, 0.5493], ["O", 0.4479, 0.701, 0.7005], ["La", 0.7257, 0.335, 0.8381], ["O", 0.7222, 0.6687, 0.5405], ["Ta", 0.6622, 0.6463, 0.5947], ["O", 0.4201, 0.5528, 0.869], ["O", 0.8273, 0.5132, 0.8692], ["Ta", 0.9101, 0.0537, 0.7238], ["Ta", 0.7532, 0.3081, 0.7127], ["O", 0.6125, 0.4373, 0.9062], ["O", 0.5314, 0.2334, 0.8666], ["O", 0.5678, 0.9071, 0.7606], ["La", 0.317, 0.6689, 0.6447], ["O", 0.1209, 0.7871, 0.8225], ["O", 0.7445, 0.1527, 0.8764], ["Ta", 0.4918, 0.8551, 0.904], ["O", 0.6972, 0.9622, 0.5609], ["O", 0.1997, 0.5404, 0.9427], ["La", 0.6939, 0.9861, 0.8114], ["O", 0.8542, 0.4394, 0.6958], ["O", 0.5721, 0.6563, 0.7698], ["La", 0.2426, 0.031, 0.863], ["O", 0.8079, 0.5531, 0.9465], ["O", 0.8642, 0.9953, 0.7756], ["O", 0.6038, 0.6174, 0.9737], ["O", 0.8775, 0.8898, 0.9772], ["O", 0.5821, 0.502, 0.5692], ["O", 0.3692, 0.3788, 0.9777], ["O", 0.2497, 0.307, 0.4903], ["La", 0.7885, 0.6184, 0.7778], ["O", 0.2023, 0.7563, 0.4964], ["O", 0.1164, 0.1795, 0.5675], ["O", 0.6053, 0.1725, 0.7924]]}, "definitions": "The barrier for holes is the channel's valence edge less the insulator's, and that for electrons is the insulator's conduction edge less the channel's. By our own rule, the glass's valence edge passes over one filled level for every 20 anions, which in oxides usually puts it 0.2 to 0.7 eV under the highest, and with nitrogen can put it further. Its conduction edge passes over up to as many empty levels that are spread over fewer than ten atoms.", "run_times": ["r²SCAN and HSE06 on the channel's crystal in our DFT code (8 atoms): 46 s on 16 vCPUs (Intel Xeon).", "melt, quench and vibrations of the glass with PET-MAD, 6 runs (93 atoms): 707 to 1,874 s each on 4 vCPUs (AMD EPYC, Intel Xeon).", "r²SCAN relaxation of the glass in our DFT code, 6 runs (93 atoms): 169 to 746 s each on 16 vCPUs (AMD EPYC, Intel Xeon).", "levels of the glass in our DFT code, once with HSE06 and twice with dielectric-dependent PBE0, 6 runs (93 atoms): 213 to 417 s each on 16 vCPUs (AMD EPYC, Intel Xeon).", "melt and quench of the insulator on the channel with PET-MAD, 10 runs (216 atoms): 436 to 1,145 s each on 16 vCPUs (AMD EPYC, Intel Xeon).", "r²SCAN relaxation of the stack in our DFT code, 10 runs (216 atoms): 222 to 1,142 s each on 16 vCPUs (AMD EPYC, Intel Xeon)."]}